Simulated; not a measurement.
{"material": "amorphous Zr₀.₈Er₀.₂O₁.₉ on monolayer MoS₂", "family": "amorphous insulators on monolayer channels", "design": {"channel": "MoS2", "host": "Zr", "guest": "Er", "share": 0.2, "nitrogen": 0}, "what": "one periodic stack of partly crystallised Zr₀.₈Er₀.₂O₁.₉ and monolayer MoS₂, with two interfaces", "formula": "Er8Mo12Zr32H8O80S24", "method": "A stack is periodic, with one perfect trigonal prismatic sheet of 12 formula units between the two faces of a film of the insulator. The film was melted and quenched alone by the learned potential PET-MAD, with every mass set to 25 u, and four hydrogens on each face, which extra anions balance (two H₂O in an oxide). Restraints kept it within 21 Å, the anions apart, and each hydrogen on an anion near its face. That potential, with D3's dispersion, laid the sheet on the film and set the stack's height. Then r²SCAN+rVV10 relaxed its atoms for up to about eight steps at Γ, and r²SCAN at one other k-point lined up the sheet and the film's middle by the potentials at their atoms. The insulator's edges are medians over 6 cells of the glass alone, which PET-MAD quenched and r²SCAN relaxed. They are from PBE0 with 1/ε∞ of exact exchange, in one snapshot of PET-MAD's zero-point and 300 K vibrations. The sheet is cut from the 2H crystal, as r²SCAN+rVV10 relaxes that. Its edges are the free sheet's in HSE06, each moved as spin–orbit coupling moves r²SCAN's. The code is our DFT code, but for the crystal, the spin–orbit shifts and the glass's ε∞, which are VASP's.", "check_against_measurements": {"summary": "This method failed its check, against 20 barriers for holes by photoemission on MoS₂ and WS₂ of one or more layers. A change of insulator was 1.31 eV off (root mean square), where 0.5 was allowed and predicting no change gives 1.28. The values were 1.0 eV off, and the worst, one each of TiO₂ and ZnO, 2.5 eV. Three changes of channel on silica were 0.95 eV off, against 0.57. Six conduction edges by internal photoemission were from 0.4 eV too low to 1.4 eV too high. These figures are from before hydrogen was tethered to the anions in the melt. The channel's gap, which the barrier for electrons subtracts, is unchecked, as are the density, the permittivity and the bonds.", "properties": {}}, "known_limit": "Where our DFT code holds a lanthanide's 4f shell in the core, it uses pslibrary's PAW files with an added f projector. That projector was set by agreement with VASP, so a repeat in VASP isn't wholly independent.", "caveats": ["The barriers rest on the dipoles of the film's faces, which the potential and the assumed amount of hydrogen set, and the standard errors leave that out. The potential feels no long-range field, and nothing keeps a film unpolarised. So a stack's barriers are for the film's middle, between faces whose own can differ by 2 eV. An insulator that is grown on a sheet may meet it quite differently, and its screening of the sheet's gap isn't included.", "A stack has a gap if r²SCAN gives it over 0.3 eV at its one k-point. The others are averaged in, and the mean is unsound if they are the majority.", "The learned potential treated Er as Y. DFT has Er with its 4f shell in the core, so the edges leave out any 4f levels.", "By our own rule, a cell is partly crystallised if its cations' strongest Bragg peak is over half a perfect crystal's. Glassy ones have 0.15 to 0.4 of it, and some lie between.", "The hybrid's gaps of these glasses can miss those of real films by about 2 eV either way. Silica's is 9.9 eV against a measured 8.9 (Afanas'ev and Stesmans, 2000).", "The quick quench leaves defects in some films, such as molecules of water, or silicon with under four anions."], "against_photoemission": "This very pair wasn't compared. In the check's ZrO₂ on monolayer MoS₂, the barrier for holes is 1.51 eV below one group's measured value. In the check's ZrO₂ on multilayer MoS₂, the barrier for holes is 0.23 eV above one group's measured value. Those two groups' measurements conflict by about 1.7 eV, once the calculated change with thickness is allowed for. This design may miss by another amount.", "this_stack": {"electron_barrier_ev": 2.233, "hole_barrier_ev": 1.273, "r2scan_gap_at_one_k_point_ev": 2.064}, "mean_of_all_stacks": {"electron_barrier_ev": 2.247, "hole_barrier_ev": 1.257, "percent_with_a_gap": 100.0}, "partly_crystallised": true, "strongest_bragg_peak_of_the_cations": 0.828, "closest_pair_across_without_hydrogen": {"atoms": "S–O", "angstrom": 2.87}, "hydrogens_on_no_anion": 0, "oxygens_with_two_or_more_hydrogens": 0, "quench_ps": 14.7, "structure_from_learned_potential": {"lattice_angstrom": [[11.0, 0.0, 0.0], [-5.5, 9.526, 0.0], [0.0, 0.0, 23.472]], "sites_fractional": [["Mo", 0.1453, 0.6773, 0.0628], ["S", 0.8105, 0.3436, 0.9984], ["S", 0.811, 0.344, 0.1295], ["Mo", 0.3099, 0.0092, 0.0626], ["S", 0.9781, 0.6761, 0.9961], ["S", 0.9781, 0.6779, 0.1282], ["Mo", 0.1438, 0.1748, 0.063], ["S", 0.8125, 0.8443, 0.9956], ["S", 0.8115, 0.8426, 0.1285], ["Mo", 0.3128, 0.5107, 0.0621], ["S", 0.9776, 0.1758, 0.9976], ["S", 0.9774, 0.175, 0.1299], ["Mo", 0.4798, 0.8439, 0.0622], ["S", 0.1442, 0.5097, 0.997], ["S", 0.1465, 0.511, 0.129], ["Mo", 0.4782, 0.3434, 0.0621], ["S", 0.1447, 0.0097, 0.996], ["S", 0.1437, 0.0086, 0.1291], ["Mo", 0.6465, 0.6767, 0.0615], ["S", 0.3104, 0.3423, 0.9963], ["S", 0.3114, 0.3442, 0.1285], ["Mo", 0.8115, 0.009, 0.0629], ["S", 0.4793, 0.6768, 0.9952], ["S", 0.4814, 0.6779, 0.1273], ["Mo", 0.6439, 0.176, 0.0633], ["S", 0.3124, 0.844, 0.9971], ["S", 0.3126, 0.844, 0.1291], ["Mo", 0.8108, 0.5101, 0.063], ["S", 0.4775, 0.1756, 0.9964], ["S", 0.4751, 0.1764, 0.1281], ["Mo", 0.9781, 0.8436, 0.0621], ["S", 0.6458, 0.5092, 0.9959], ["S", 0.6443, 0.5104, 0.1285], ["Mo", 0.9776, 0.3423, 0.0638], ["S", 0.6464, 0.0113, 0.9963], ["S", 0.6453, 0.0097, 0.1291], ["O", 0.8485, 0.3384, 0.5386], ["O", 0.1614, 0.3615, 0.5201], ["O", 0.6508, 0.9366, 0.2747], ["Zr", 0.343, 0.4506, 0.3036], ["O", 0.0496, 0.186, 0.8629], ["Zr", 0.5074, 0.6272, 0.8177], ["O", 0.7224, 0.4202, 0.7852], ["Er", 0.4117, 0.137, 0.299], ["Zr", 0.7249, 0.1349, 0.2997], ["O", 0.9619, 0.5438, 0.8424], ["O", 0.938, 0.1691, 0.4783], ["Zr", 0.4861, 0.0174, 0.4229], ["O", 0.8203, 0.1257, 0.3751], ["O", 0.7786, 0.1141, 0.8192], ["O", 0.3129, 0.3586, 0.3778], ["Zr", 0.7303, 0.4269, 0.6948], ["Zr", 0.8362, 0.3251, 0.8193], ["Er", 0.9665, 0.864, 0.5654], ["Zr", 0.0213, 0.4652, 0.316], ["Er", 0.7384, 0.7621, 0.6858], ["O", 0.6348, 0.1972, 0.4643], ["O", 0.9834, 0.9013, 0.6669], ["Zr", 0.97, 0.2278, 0.5635], ["Zr", 0.4714, 0.798, 0.3071], ["O", 0.7527, 0.8286, 0.5986], ["Zr", 0.3163, 0.1839, 0.5598], ["O", 0.0656, 0.8181, 0.3804], ["O", 0.8287, 0.6141, 0.5616], ["Er", 0.0583, 0.7519, 0.6908], ["O", 0.6934, 0.8868, 0.4777], ["O", 0.0506, 0.3924, 0.786], ["O", 0.4849, 0.6299, 0.3405], ["O", 0.1605, 0.6108, 0.7187], ["O", 0.8767, 0.3117, 0.2689], ["O", 0.0909, 0.7718, 0.7849], ["O", 0.3493, 0.5515, 0.6429], ["O", 0.1924, 0.6403, 0.5324], ["O", 0.836, 0.6518, 0.7296], ["O", 0.327, 0.5811, 0.4594], ["O", 0.0686, 0.0914, 0.4011], ["O", 0.5872, 0.1421, 0.3531], ["O", 0.6475, 0.2773, 0.871], ["Zr", 0.6173, 0.5189, 0.5458], ["O", 0.0717, 0.108, 0.5819], ["Zr", 0.6088, 0.9608, 0.7765], ["O", 0.5049, 0.9724, 0.5145], ["O", 0.0428, 0.6359, 0.2604], ["O", 0.2486, 0.7924, 0.8701], ["O", 0.5147, 0.0937, 0.7772], ["Zr", 0.8556, 0.6477, 0.8161], ["O", 0.5053, 0.8575, 0.3921], ["O", 0.5239, 0.6453, 0.5359], ["O", 0.0741, 0.4144, 0.4039], ["O", 0.6507, 0.2582, 0.6392], ["O", 0.653, 0.5542, 0.4633], ["O", 0.3989, 0.3892, 0.8027], ["O", 0.2058, 0.3431, 0.7125], ["O", 0.0711, 0.1042, 0.7645], ["Er", 0.8516, 0.3182, 0.4366], ["O", 0.5511, 0.9631, 0.6912], ["Zr", 0.1651, 0.6175, 0.8089], ["Zr", 0.4044, 0.4119, 0.6682], ["O", 0.5043, 0.2935, 0.7201], ["O", 0.7465, 0.0818, 0.574], ["Zr", 0.297, 0.8588, 0.5467], ["O", 0.337, 0.058, 0.3897], ["O", 0.7685, 0.7928, 0.3852], ["O", 0.8319, 0.3164, 0.728], ["Zr", 0.1886, 0.3166, 0.8003], ["O", 0.375, 0.6311, 0.2469], ["Zr", 0.982, 0.5501, 0.5624], ["Zr", 0.6213, 0.8737, 0.5553], ["O", 0.2906, 0.5369, 0.835], ["Zr", 0.8999, 0.0049, 0.8157], ["O", 0.3701, 0.906, 0.2936], ["Zr", 0.1617, 0.8241, 0.3067], ["Zr", 0.0821, 0.1153, 0.6747], ["O", 0.4336, 0.3448, 0.2632], ["O", 0.1042, 0.7641, 0.5975], ["Zr", 0.1631, 0.2926, 0.4366], ["Zr", 0.3097, 0.5441, 0.5554], ["O", 0.2908, 0.1929, 0.6513], ["Zr", 0.1813, 0.6288, 0.4355], ["O", 0.6196, 0.5227, 0.6506], ["Zr", 0.0212, 0.3971, 0.6905], ["O", 0.2783, 0.9423, 0.7091], ["O", 0.9611, 0.1988, 0.6577], ["O", 0.1505, 0.3976, 0.2891], ["O", 0.1946, 0.9968, 0.2745], ["O", 0.6558, 0.5853, 0.8412], ["O", 0.411, 0.0573, 0.5963], ["Zr", 0.6302, 0.1793, 0.5512], ["Er", 0.8601, 0.6584, 0.4165], ["O", 0.5221, 0.6607, 0.7326], ["O", 0.6125, 0.8295, 0.837], ["Er", 0.3816, 0.7358, 0.6874], ["O", 0.8742, 0.4751, 0.3693], ["Zr", 0.5056, 0.2815, 0.8094], ["Zr", 0.1614, 0.9883, 0.4396], ["O", 0.3784, 0.8048, 0.7814], ["O", 0.5914, 0.1738, 0.2425], ["O", 0.3219, 0.1154, 0.8338], ["O", 0.9243, 0.5201, 0.6552], ["O", 0.1987, 0.9764, 0.5288], ["O", 0.3858, 0.397, 0.58], ["O", 0.4159, 0.7858, 0.5933], ["Zr", 0.8552, 0.9839, 0.4192], ["Zr", 0.4738, 0.1007, 0.6814], ["O", 0.9098, 0.8424, 0.8419], ["Zr", 0.2909, 0.9382, 0.7985], ["O", 0.7767, 0.9355, 0.7441], ["O", 0.2651, 0.2008, 0.479], ["O", 0.9532, 0.8689, 0.4728], ["O", 0.5348, 0.3048, 0.5428], ["O", 0.9297, 0.3107, 0.8947], ["O", 0.2736, 0.8474, 0.4583], ["O", 0.2007, 0.6645, 0.3501], ["O", 0.9806, 0.5719, 0.4723], ["Er", 0.5537, 0.6808, 0.4299], ["O", 0.0739, 0.4353, 0.6041], ["H", 0.99, 0.6197, 0.2257], ["H", 0.6489, 0.2511, 0.2178], ["H", 0.4783, 0.3757, 0.2267], ["H", 0.2977, 0.6121, 0.2222], ["H", 0.1849, 0.7888, 0.8992], ["H", 0.6229, 0.2172, 0.9039], ["H", 0.9878, 0.3967, 0.915], ["H", 0.0023, 0.2379, 0.8827]]}, "structure_after_r2scan": {"lattice_angstrom": [[11.0, 0.0, 0.0], [-5.5, 9.526, 0.0], [0.0, 0.0, 23.472]], "sites_fractional": [["Mo", 0.1369, 0.7011, 0.0645], ["S", 0.8033, 0.3679, 0.9988], ["S", 0.8024, 0.3677, 0.1314], ["Mo", 0.302, 0.0341, 0.0648], ["S", 0.9701, 0.7013, 0.9978], ["S", 0.9698, 0.7012, 0.1307], ["Mo", 0.1368, 0.2006, 0.0651], ["S", 0.8049, 0.8694, 0.9971], ["S", 0.8024, 0.8669, 0.1306], ["Mo", 0.3042, 0.5351, 0.0635], ["S", 0.971, 0.2003, 0.9995], ["S", 0.9694, 0.2, 0.132], ["Mo", 0.4705, 0.8684, 0.0634], ["S", 0.1356, 0.5339, 0.9979], ["S", 0.1383, 0.5349, 0.1309], ["Mo", 0.4698, 0.3683, 0.0636], ["S", 0.1365, 0.0349, 0.9978], ["S", 0.1359, 0.0338, 0.1317], ["Mo", 0.6374, 0.7015, 0.0629], ["S", 0.3021, 0.3668, 0.9973], ["S", 0.3044, 0.3695, 0.1307], ["Mo", 0.8032, 0.0342, 0.0645], ["S", 0.4703, 0.7015, 0.9963], ["S", 0.4725, 0.7029, 0.1289], ["Mo", 0.6362, 0.2008, 0.0645], ["S", 0.3026, 0.8687, 0.9984], ["S", 0.3042, 0.8676, 0.1312], ["Mo", 0.8027, 0.5341, 0.0644], ["S", 0.4687, 0.1999, 0.9978], ["S", 0.4687, 0.2019, 0.1303], ["Mo", 0.9702, 0.8686, 0.0643], ["S", 0.6372, 0.5338, 0.9969], ["S", 0.6359, 0.535, 0.1304], ["Mo", 0.9697, 0.367, 0.0652], ["S", 0.6378, 0.0357, 0.9972], ["S", 0.636, 0.0337, 0.1306], ["O", 0.8535, 0.332, 0.5365], ["O", 0.1656, 0.3529, 0.5202], ["O", 0.651, 0.9295, 0.2761], ["Zr", 0.3442, 0.4421, 0.3051], ["O", 0.0534, 0.1811, 0.8625], ["Zr", 0.5145, 0.6293, 0.8149], ["O", 0.7255, 0.4152, 0.7826], ["Er", 0.4127, 0.1289, 0.3], ["Zr", 0.7235, 0.128, 0.3007], ["O", 0.9646, 0.5376, 0.8408], ["O", 0.9402, 0.163, 0.4771], ["Zr", 0.4875, 0.0091, 0.4226], ["O", 0.8191, 0.1205, 0.376], ["O", 0.7816, 0.1077, 0.8162], ["O", 0.3112, 0.3459, 0.3781], ["Zr", 0.7352, 0.4217, 0.6926], ["Zr", 0.8361, 0.3162, 0.8176], ["Er", 0.9691, 0.8546, 0.5659], ["Zr", 0.0225, 0.4605, 0.3172], ["Er", 0.7461, 0.7572, 0.6849], ["O", 0.6394, 0.1905, 0.463], ["O", 0.9871, 0.8904, 0.6659], ["Zr", 0.9719, 0.2211, 0.5624], ["Zr", 0.4716, 0.789, 0.3082], ["O", 0.7571, 0.8221, 0.5987], ["Zr", 0.3164, 0.1768, 0.5598], ["O", 0.0619, 0.8073, 0.3814], ["O", 0.8299, 0.6071, 0.5635], ["Er", 0.063, 0.7439, 0.6896], ["O", 0.6934, 0.8768, 0.4781], ["O", 0.0534, 0.3857, 0.786], ["O", 0.4832, 0.6209, 0.3435], ["O", 0.1658, 0.6048, 0.7181], ["O", 0.8755, 0.3072, 0.2709], ["O", 0.0975, 0.7656, 0.7829], ["O", 0.3565, 0.547, 0.6456], ["O", 0.1945, 0.6329, 0.532], ["O", 0.8429, 0.6476, 0.7277], ["O", 0.3321, 0.5769, 0.4602], ["O", 0.0669, 0.0797, 0.4016], ["O", 0.586, 0.1369, 0.3535], ["O", 0.6459, 0.269, 0.868], ["Zr", 0.6185, 0.5126, 0.5471], ["O", 0.0682, 0.0962, 0.5813], ["Zr", 0.6164, 0.9516, 0.7716], ["O", 0.5066, 0.9645, 0.5139], ["O", 0.0458, 0.6328, 0.2622], ["O", 0.2557, 0.787, 0.8685], ["O", 0.5204, 0.0856, 0.774], ["Zr", 0.8593, 0.6413, 0.8141], ["O", 0.5105, 0.8519, 0.393], ["O", 0.5255, 0.6381, 0.5369], ["O", 0.0762, 0.4082, 0.4051], ["O", 0.6575, 0.2524, 0.6366], ["O", 0.6559, 0.5504, 0.4647], ["O", 0.4041, 0.3882, 0.7872], ["O", 0.1973, 0.3341, 0.7097], ["O", 0.0737, 0.0989, 0.764], ["Er", 0.8553, 0.312, 0.4369], ["O", 0.5591, 0.9562, 0.6872], ["Zr", 0.1683, 0.61, 0.8078], ["Zr", 0.4023, 0.3997, 0.6707], ["O", 0.5096, 0.2812, 0.7161], ["O", 0.7489, 0.0745, 0.5719], ["Zr", 0.2986, 0.8519, 0.5467], ["O", 0.3319, 0.0421, 0.3878], ["O", 0.7685, 0.7832, 0.3866], ["O", 0.835, 0.309, 0.7267], ["Zr", 0.1908, 0.3097, 0.7975], ["O", 0.3769, 0.6222, 0.2476], ["Zr", 0.9848, 0.5439, 0.562], ["Zr", 0.6234, 0.8658, 0.5559], ["O", 0.2974, 0.5304, 0.8327], ["Zr", 0.8998, 0.9967, 0.8158], ["O", 0.3754, 0.9018, 0.2944], ["Zr", 0.1665, 0.821, 0.3094], ["Zr", 0.0759, 0.1041, 0.6739], ["O", 0.4335, 0.3328, 0.2651], ["O", 0.1056, 0.7565, 0.5971], ["Zr", 0.1616, 0.2814, 0.4369], ["Zr", 0.3114, 0.5364, 0.5571], ["O", 0.2856, 0.182, 0.6523], ["Zr", 0.1843, 0.6213, 0.4364], ["O", 0.6201, 0.517, 0.653], ["Zr", 0.0252, 0.3892, 0.6895], ["O", 0.2871, 0.924, 0.7057], ["O", 0.9577, 0.1906, 0.6556], ["O", 0.152, 0.3928, 0.2908], ["O", 0.1986, 0.9908, 0.2748], ["O", 0.6544, 0.5758, 0.8373], ["O", 0.4144, 0.0528, 0.5949], ["Zr", 0.6335, 0.1731, 0.5494], ["Er", 0.8615, 0.6503, 0.4185], ["O", 0.5387, 0.6847, 0.7321], ["O", 0.635, 0.8311, 0.8349], ["Er", 0.3838, 0.732, 0.6865], ["O", 0.8769, 0.4689, 0.3715], ["Zr", 0.5083, 0.2766, 0.8044], ["Zr", 0.16, 0.9772, 0.4405], ["O", 0.3884, 0.7987, 0.7811], ["O", 0.5892, 0.1667, 0.2422], ["O", 0.3259, 0.111, 0.8283], ["O", 0.9303, 0.5147, 0.6549], ["O", 0.1982, 0.9679, 0.5301], ["O", 0.387, 0.3889, 0.5818], ["O", 0.4158, 0.7774, 0.5937], ["Zr", 0.8539, 0.9754, 0.4191], ["Zr", 0.4818, 0.0917, 0.679], ["O", 0.9119, 0.8333, 0.8403], ["Zr", 0.2988, 0.9307, 0.7958], ["O", 0.792, 0.9356, 0.7404], ["O", 0.2654, 0.1903, 0.4788], ["O", 0.9531, 0.8572, 0.4741], ["O", 0.536, 0.2987, 0.5421], ["O", 0.9261, 0.3047, 0.8943], ["O", 0.2741, 0.8404, 0.4586], ["O", 0.2074, 0.6599, 0.3509], ["O", 0.9821, 0.5676, 0.4728], ["Er", 0.5568, 0.6733, 0.4313], ["O", 0.0797, 0.43, 0.6035], ["H", 0.9853, 0.6169, 0.23], ["H", 0.651, 0.2542, 0.2235], ["H", 0.4721, 0.3573, 0.2273], ["H", 0.2931, 0.5985, 0.2262], ["H", 0.1935, 0.7865, 0.8977], ["H", 0.6192, 0.2052, 0.8998], ["H", 0.9785, 0.393, 0.9139], ["H", 0.0071, 0.232, 0.882]]}, "definitions": "The barrier for holes is the channel's valence edge less the insulator's, and that for electrons is the insulator's conduction edge less the channel's. By our own rule, the glass's valence edge passes over one filled level for every 20 anions, which in oxides usually puts it 0.2 to 0.7 eV under the highest, and with nitrogen can put it further. Its conduction edge passes over up to as many empty levels that are spread over fewer than ten atoms.", "run_times": ["r²SCAN and HSE06 on the channel in our DFT code, 2 runs (3 to 12 atoms): 8 to 30 s each on 16 vCPUs (AMD EPYC, Intel Xeon).", "melt, quench and vibrations of the glass with PET-MAD, 6 runs (87 atoms): 1,726 to 1,826 s each on 4 vCPUs (AMD EPYC).", "r²SCAN relaxation of the glass in our DFT code, 6 runs (87 atoms): 86 to 186 s each on 16 vCPUs (AMD EPYC).", "levels of the glass in our DFT code, once with HSE06 and twice with dielectric-dependent PBE0, 6 runs (87 atoms): 162 to 444 s each on 16 vCPUs (AMD EPYC, Intel Xeon).", "melt and quench of the film with PET-MAD, 16 runs (128 atoms): 2,053 to 2,733 s each on 4 vCPUs (AMD EPYC).", "relaxation of the sheet on the film with PET-MAD and D3, 16 runs (164 atoms): 289 to 742 s each on 4 vCPUs (AMD EPYC, Intel Xeon).", "r²SCAN+rVV10 relaxation of the stack in our DFT code, 16 runs (164 atoms): 76 to 183 s each on 16 vCPUs (AMD EPYC, Intel Xeon)."]}